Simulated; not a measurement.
{"formula": "MgTiO3", "space_group": "R-3", "property": "the elastic constants, and the bulk, shear and Young's moduli", "method": {"name": "small strains, starting from the crystal as relaxed in BEEF-vdW", "program": "VASP 6.6.1", "run_in": "BEEF-vdW", "as_run": ["VASP strained the relaxed crystal, in BEEF-vdW."], "in_general": "The cell is strained slightly along each independent direction, its atoms are relaxed, and the elastic constants are read from the stresses, in the ground state's own method and magnetic order. The moduli are Hill's means for a dense polycrystal at 0 K. They say how a perfect crystal gives at first, and nothing of when it yields or breaks. Our DFT code, VASP or ABINIT gives the forces and stresses, and our own scripts fit the constants to them. Outside our DFT code they also relax the atoms, and they correct VASP's stress for its cutoff."}, "notes": ["VASP strained the relaxed crystal, in BEEF-vdW."], "values": {"bulk_modulus_in_GPa": 157, "shear_modulus_in_GPa": 86, "Young's_modulus_in_GPa": 218}, "structure": {"cell": {"a": 5.112, "c": 14.09}, "sites": [["Mg", "6c", 0, 0, 0.1448], ["Ti", "6c", 0, 0, 0.3572], ["O", "18f", 0.0158, 0.3712, 0.9201]], "relaxed_in": "BEEF-vdW", "starting_structure": "a measured one from the Crystallography Open Database"}, "notes_on_the_results": {"notes": ["Elastic constants in GPa (atoms relaxed under strains of about 1%, x along a and y in the plane of a and b): C₁₁ = 312, C₁₂ = 125, C₁₃ = 76.3, C₃₃ = 251, C₄₄ = 74.4, C₁₄ = 15.2, C₁₅ = 5.7.", "A polycrystal, by Hill's mean: bulk modulus 157 GPa, shear modulus 85.8 GPa, Young's modulus 218 GPa, Poisson's ratio 0.27."]}, "run_times": {"this_calculation": ["The learned potential PET-OMat, finite-difference Hessian to precondition DFT's relaxation, 4 runs (10 atoms): 9 to 10 s each on 4 vCPUs (Intel Xeon), summing to 39 s.", "VASP, BEEF-vdW relaxation in a fixed cell for the elastic constants, 4 runs (10 atoms, 200 k-points): from 5.7 min (3 steps) to 8.6 min (4 steps) on 16 vCPUs (AMD EPYC), summing to 29 min.", "Together these used 7.7 vCPU-hours."]}}